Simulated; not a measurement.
{"formula": "LaY8", "space_group": "Fmm2", "property": "relaxed structure and formation energy", "method": {"name": "r²SCAN", "program": "dft", "known_error": "On alloys and other crystals with few anions or none in our tests, it missed measured formation enthalpies by 0.05 eV per atom and volumes by 1.5% on average. Its competing phases and elements may have used any of our builds. Put on one zero, their energies agreed within 0.13 meV per atom in nine of ten, but about one magnetic run in fifty ended in another state."}, "notes": ["A learned potential took the relaxation's first steps, and DFT finished it. No distortion of lower symmetry was looked for, except any that an order of spins or orbitals brings, so the crystal may be unstable against one.", "The hull is built from a list of measured and predicted phases of these elements, in the same method. Most of those were relaxed by a learned potential and then loosely by DFT, which in a few left the potential's cell as it was.", "In our tests the cohesive energies of 22 transition metals missed by 0.4 eV per atom on average, and a compound carries its elements' errors in proportion.", "The states at the Fermi level are averaged over about 0.1 eV.", "A label such as Y1 counts that element's sites, in the structure's order.", "The formation energy is relative to double hcp La and hcp Y (ferromagnetic in r²SCAN, unlike the real metal; the moments lower that metal by about 40 meV per Y atom).", "r²SCAN can give a metal moments that are too large, or that the real one lacks, and can choose the wrong order."], "values": {"formation_energy_eV_per_atom": 0.054, "energy_above_hull_meV_per_atom": 54, "cohesive_energy_eV_per_atom": 4.05, "band_gap_eV": 0.0, "states_at_fermi_level_per_eV_per_atom": 0.98, "unenhanced_sommerfeld_coefficient_mJ_per_K2_per_mol_of_atoms": 2.32, "density_g_per_cm3": 4.57, "volume_Å3_per_atom": 34.29, "magnetic_order": "ferromagnetic", "kind_of_order_is_decided_in_this_method": true, "net_moment_μB_per_formula_unit": 2.05, "dimensions_of_bonding": 3, "is_polar": true, "nearest_neighbours_Å": {"Y–Y": 3.52, "La–Y": 3.58}, "neighbours": {"La": "12 Y at 3.58 to 3.75 Å [cuboctahedron]", "Y1": "10 Y (4 at 3.62, 2 at 3.67 and 4 at 3.72 Å) and 2 La at 3.65 Å [cuboctahedron]", "Y2": "10 Y at 3.57 to 3.74 Å and 2 La at 3.58 Å [cuboctahedron]", "Y3": "11 Y at 3.59 to 3.76 Å and 1 La at 3.62 Å [cuboctahedron]", "Y4": "11 Y at 3.52 to 3.74 Å and 1 La at 3.58 Å [cuboctahedron]", "Y5": "10 Y at 3.52 to 3.70 Å and 2 La at 3.75 Å [cuboctahedron]"}, "lowest_mixture_of_other_formulas": [{"formula": "Y", "share_of_atoms": 0.889}, {"formula": "La", "share_of_atoms": 0.111}], "energy_above_that_mixture_meV_per_atom": 54}, "structure": {"cell": {"a": 5.295, "b": 15.775, "c": 14.778}, "sites": [["La", "4a", 0, 0, 0], ["Y", "4a", 0, 0, 0.3302], ["Y", "4a", 0, 0, 0.6631], ["Y", "8c", 0, 0.1653, 0.8299], ["Y", "8c", 0, 0.1678, 0.163], ["Y", "8c", 0, 0.1683, 0.5014]], "relaxed_in": "r²SCAN", "before_relaxation": {"source": "a calculated one from the Alexandria database", "space_group": "I4/mmm", "cell": {"a": 10.786, "c": 5.077}, "sites": [["La", "2a", 0, 0, 0], ["Y", "8h", 0.332, 0.332, 0], ["Y", "8i", 0.3346, 0, 0]]}}, "notes_on_the_results": {"notes": ["The crystal's relaxation began in space group I4/mmm with 9 atoms in the primitive cell, and didn't keep that symmetry.", "No other structure of this formula was found to lie lower."]}, "run_times": {"relaxation_and_ground_state": ["The learned potential PET-MAD, first guess at the structure, which DFT may not use (9 atoms): 12 s on 4 vCPUs (AMD EPYC).", "r²SCAN single point, 13 runs (9 atoms): from 11 s (160 k-points, light settings) to 1.8 min (160 k-points, spin-polarised, light settings) on 4 vCPUs (AMD EPYC), summing to 11 min.", "r²SCAN single point, 12 runs (spin-polarised): from 12 s (18 atoms, 80 k-points, light settings) to 63 s (9 atoms, 320 k-points) on 16 vCPUs (AMD EPYC), summing to 6.5 min.", "r²SCAN relaxation, 6 runs (9 atoms, spin-polarised): from 26 s (160 k-points, 4 steps) to 2.0 min (160 k-points, 10 steps) on 16 vCPUs (AMD EPYC), summing to 7.5 min.", "r²SCAN single point with band energies (9 atoms, 320 k-points, bands at 121 k-points, spin-polarised): 61 s on 16 vCPUs (AMD EPYC).", "Together these used 4.8 vCPU-hours."]}}